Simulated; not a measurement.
{"material": "amorphous Al₅₇Si₃₃Y₁₀ oxide", "family": "silicate glasses and oxynitrides", "design": {"base": "Al", "second": "Y", "second_percent": 10, "third": "Si", "third_percent": 33, "fourth": null, "fourth_percent": 0, "nitrogen": 0}, "nominal_atomic_percent": {"Al": 21.39, "O": 62.48, "Si": 12.38, "Y": 3.75}, "method": "The learned potential PET-MAD-S 1.6 cooled 6 melts of about 100 atoms (starting temperature 3800 to 4200 K) at 84 to 92 K/ps, with its pressure corrected to DFT's, to 45% of their starting temperature, and then to 300 K in a few ps. r²SCAN+rVV10 then relaxed each glass's atoms and volume at 0 K. Springs kept the hot anions from pairing. So fast a quench leaves more disorder than a real glass has, and the composition may really crystallise or unmix. VASP then calculated the cells in r²SCAN+rVV10 at one k-point, without spin. A cell counts as relaxed if no force is over 0.15 eV/Å. A learned potential proposes how the ions follow a strain or a field, and directions in which it slides are pinned. That can leave one cell's modulus a fifth too high. The moduli are Voigt's averages, an upper bound. Neighbours are counted within 1.32 times the cation's usual distance to its three nearest anions, and their means are over the cations. The mean bond length averages each kind of bond's median. The formation energy is from the elements' crystals and molecules, whose runs had their own cutoff and k-meshes, with no correction. The electrons' responses are plain r²SCAN's. The spectrum is of independent electrons on a finer mesh, with the empty bands raised by HSE06's shift. Tauc's line is fitted where α is 30,000 to 200,000 per cm, and no gap is given where it ends well below the cells' lowest transitions. The index is at 633 nm, from ε∞ in a finite field, with that spectrum's dispersion.", "check_against_measurements": {"summary": "Against measurements on dense films and bulk glasses of oxides and oxynitrides, this method's mean error, and its root-mean-square error in a change, were: density 1% low and 5% (45 cases); Young's modulus 18% low and 21% (29 cases); index 1% high and 3% (34 cases); dielectric constant κ 3% low and 37% (76 cases); Tauc gap 13% low and 23% (31 cases, and 1 with no value). Over amorphous materials of all sorts, they were 1% high and 2% for 50 bond lengths, and 1% high and 13% for 53 coordination numbers. No formation energy or thermal conductivity was compared.", "properties": {"density": {"bar": "met", "least_change_taken_as_resolved": "12%"}, "Young's modulus": {"bar": "missed, with an error in a change of 21% (23% among films), against a bar of 11% and 64% for predicting no change", "least_change_taken_as_resolved": "26%"}, "refractive index": {"bar": "missed, with an error in a change of 4.1% among films, against a bar of 3.5% and 19% for predicting no change", "least_change_taken_as_resolved": "7%"}, "dielectric constant κ": {"bar": "missed, with an error in a change of 37% (45% among films), against a bar of 15% and 90% for predicting no change", "least_change_taken_as_resolved": "57%"}, "Tauc gap": {"bar": "missed, with an error in a change of 23%, against a bar of 9% and 39% for predicting no change", "least_change_taken_as_resolved": "26%"}, "mean bond length": {"bar": "missed, with an error in a change of 2.7% among films, against a bar of 2% and 22% for predicting no change", "least_change_taken_as_resolved": "4%"}, "mean coordination number": {"bar": "missed, with an error in a change of 13% (15% among films), against a bar of 10% and 69% for predicting no change", "least_change_taken_as_resolved": "17%"}}}, "density_g_per_cm3": {"mean": 3.069, "standard_error": 0.026, "cells": 6}, "youngs_modulus_gpa": {"mean": 107.973, "standard_error": 6.824, "cells": 6}, "refractive_index": {"mean": 1.641, "standard_error": 0.004, "cells": 4}, "static_dielectric_constant": {"mean": 7.795, "standard_error": 0.193, "cells": 4}, "tauc_gap_ev": {"mean": 6.118, "standard_error": 0.112, "cells": 4}, "mean_coordination": {"mean": 4.496, "standard_error": 0.023, "cells": 6}, "mean_bond_length_angstrom": {"mean": 1.83, "standard_error": 0.007, "cells": 6}, "formation_energy_ev_per_atom": {"mean": -3.186, "standard_error": 0.007, "cells": 6}, "reuss_lower_bound_on_youngs_modulus_gpa": 92.374, "neighbours": {"Al": {"O": {"number": 4.38, "median_distance_angstrom": 1.794}}, "O": {"Al": {"number": 1.503, "median_distance_angstrom": 1.794}, "Si": {"number": 0.787, "median_distance_angstrom": 1.626}, "Y": {"number": 0.412, "median_distance_angstrom": 2.352}}, "Si": {"O": {"number": 4.0, "median_distance_angstrom": 1.626}}, "Y": {"O": {"number": 6.739, "median_distance_angstrom": 2.352}}}, "spectrum": {"note": "Near and below the gap it includes the defect states that so fast a quench leaves.", "photon_energy_ev": [5.1, 5.6, 6.1, 6.6, 7.1, 7.6, 8.1, 8.6, 9.1], "epsilon_2": [0.0, 0.009, 0.029, 0.095, 0.231, 0.485, 0.825, 1.131, 1.422]}, "notes_on_the_results": {"remarks": ["HSE06's highest filled and lowest empty levels at Γ, which may be a defect's, lie 5.36, 5.42, 5.33, 5.82 eV apart in the cells. It puts the six levels on each side of the gap 1.18 eV further apart, on average, than r²SCAN does.", "Tauc's line is fitted to the cells' mean r²SCAN spectrum of independent electrons, raised by that much, where α is 30,000 to 200,000 cm⁻¹. α first reaches 10,000 cm⁻¹ at 6.45 eV and 100,000 cm⁻¹ at 7.65 eV.", "The cells' own indices are 1.651, 1.639, 1.630, 1.645, and those cells' mean density is 3.081 g/cm³."]}, "run_times": ["melt and quench on the learned potential PET-MAD-S 1.6 (with VASP's single points, to correct its pressure), 6 runs (96 to 104 atoms): 2,626 to 3,083 s each on 4 vCPUs (Intel Xeon).", "r²SCAN+rVV10 relaxation in VASP, 6 runs (96 to 104 atoms): 202 to 407 s each on 16 vCPUs (AMD EPYC, Intel Xeon).", "r²SCAN response to a field in VASP, 4 runs (96 to 101 atoms): 778 to 1,209 s each on 16 vCPUs (AMD EPYC, Intel Xeon).", "r²SCAN+rVV10 force constants in VASP, 4 runs (96 to 101 atoms): 399 to 796 s each on 16 vCPUs (AMD EPYC, Intel Xeon).", "r²SCAN+rVV10 elastic constants in VASP, 6 runs (96 to 104 atoms): 599 to 1,033 s each on 16 vCPUs (AMD EPYC, Intel Xeon).", "HSE06 levels in VASP, 4 runs (96 to 101 atoms): 95 to 187 s each on 16 vCPUs (AMD EPYC, Intel Xeon).", "r²SCAN optical spectrum in VASP, 4 runs (96 to 101 atoms): 438 to 586 s each on 16 vCPUs (AMD EPYC)."]}